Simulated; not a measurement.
{"title": "HF breaking the Si–N back bond (to *N) of (*N)₂(*NH)Si(NH₂), on amorphous Si₃N₄ with 4.3 NH₂ and 4.3 NH per nm², at site 2", "sort": "cleavage of a back bond", "process": "chemical etching, by neutral molecules or atoms in a vacuum, with no ions, light or solvent", "equation": "(*N)₂(*NH)Si(NH₂) + HF(g) → (*N)(*NH)SiF(NH₂) + *NH", "notation": "A star marks an atom that is bound to the rest of the solid, a dot a dangling bond, and (g) one molecule or atom in the gas.", "surface": "amorphous Si₃N₄ with 4.3 NH₂ and 4.3 NH per nm². The values are those of this slab's site 2 alone, and a glass's other sites can differ widely, even with the same formula.", "molecules": ["HF, hydrogen fluoride"], "series": [{"series": "A molecule breaks one of a surface atom's bonds (the proton's relay: none; the surface: amorphous Si₃N₄ with 4.3 NH₂ and 4.3 NH per nm²; the site: 2; the bond: to *N (a back bond); the atom's end groups: (NH₂); the atom's bonds to the solid: 3)", "what_changes": "the etchant", "here": "HF"}, {"series": "A molecule breaks one of a surface atom's bonds (the etchant: HF; the surface: amorphous Si₃N₄ with 4.3 NH₂ and 4.3 NH per nm²; the site: 2; the bond: to *N (a back bond); the atom's end groups: (NH₂); the atom's bonds to the solid: 3)", "what_changes": "the proton's relay", "here": "none"}, {"series": "A molecule breaks one of a surface atom's bonds (the etchant: HF; the proton's relay: none; the surface: amorphous Si₃N₄ with 4.3 NH₂ and 4.3 NH per nm²; the site: 2; the atom's end groups: (NH₂); the atom's bonds to the solid: 3; the kind of bond: one to the solid)", "what_changes": "the bond", "here": "to *N (a back bond)"}, {"series": "A molecule breaks one of a surface atom's bonds (the etchant: HF; the proton's relay: none; the surface: amorphous Si₃N₄ with 4.3 NH₂ and 4.3 NH per nm²; the site: 2; the bond: to *N (a back bond); the atom's bonds to the solid: 3)", "what_changes": "the atom's end groups", "here": "(NH₂)"}, {"series": "A molecule breaks one of a surface atom's bonds (the etchant: HF; the proton's relay: none; the atom's end groups: (NH₂); the atom's bonds to the solid: 3; the kind of bond: one to the solid)", "what_changes": "the surface and its site, and where an atom has unlike bonds the one that breaks", "here": "amorphous Si₃N₄ with 4.3 NH₂ and 4.3 NH per nm²; site 2; (*N)₂(*NH)Si(NH₂); bond to *N (a back bond)"}], "method": {"slab": "The slab was cut from a glass that learned NEP potentials quenched from the melt, and that r²SCAN+rVV10 relaxed to zero stress. Its lower part is held, and the cut bonds there are capped with H. The learned PET-MAD-S 1.6 annealed both the glass and the slab's top, and r²SCAN+rVV10 then chose among several forms. For this record DFT relaxed all but the 39 held atoms of the slab's 105 (Si₃₁N₄₆H₂₈), in a periodic cell of 10.73 by 10.87 Å at 87° (1.16 nm²) that is 22.5 Å high. The cell's sides and the held atoms' places were set beforehand, with our DFT code, another plane-wave PAW code.", "dft": "Plane-wave PAW DFT in VASP 6.6.1, with a cutoff of 500 eV, the Γ point alone, Gaussian smearing of 0.01 eV and a dipole correction. Each gas is one molecule in a box, at the same cutoff. The PAW datasets are VASP's F_GW_new, H_GW, N_GW_new and Si, whose projectors are applied in real space on slabs. Structures were converged on r²SCAN+rVV10's own forces, to 0.03 eV/Å unless a doubt says otherwise, by our optimiser, in which a learned potential only chooses the next point. Each energy is then a single point from a fresh start, with its total moment held at a whole number. Where a closed shell on a slab had orbitals that polarise easily, or a narrow gap, a start with opposed moments was tried too, and a triplet if that won, if the gap was narrow or, in r²SCAN+rVV10, if one atom had filled and empty levels close together. A molecule with a small gap was tried at other total moments. Other methods began from r²SCAN+rVV10's moments, and on a slab kept an open shell's total. The lowest state is given, and that search can miss a lower one. The values in HSE06-D3(BJ), rev-vdW-DF2 and RPBE are such single points on r²SCAN+rVV10's structures, and not those methods' own minima or saddles. RPBE has no dispersion term, so can put a state that dispersion binds, as it does a large adsorbed molecule, far too high. Short launches in RPBE start each run, seed its spins, and print the charges of r²SCAN+rVV10's orbitals, which they then hold still. Their energies and forces, of which VASP can warn, aren't used. HSE06's exact exchange is on VASP's coarser grid (PRECFOCK = Fast), which by an estimate puts about 1% of such cases off by 0.02 to 0.05 eV, or over 10% of a small value.", "search": "Paths were searched with the potential PET-MAD (PET-MAD-S 1.6, learned from r²SCAN without spin), with D3(BJ) added. From 2 choices of reacting atoms it relaxed 154 poses with the bonds half made, tried to climb from 4 of them to saddles, and drove the bonds from 16 other starts, and found 10 paths, repeats included. 5 of the lowest paths were then tried in DFT. The record gives one that runs downhill from the gas if there is one, and otherwise the lowest, preferring those without side reactions. Each saddle has a negative curvature in DFT, and was followed down on both sides. A lower path, or another reaction altogether, may exist. Any barrier between the gas and the path's start wasn't searched for in DFT. Beside those counts, a second search from 25 new starts, with another learned potential, offered DFT two further paths. The lowest product was also sought by a second search, from new starts. Adsorbed forms were then sought again, by 232 relaxations on PET-MAD, this time also keeping those in which a proton passes to a base. Some began on the nearby NH₂ groups, which was only tried for hydrogen halides. DFT relaxed 2 of the new forms.", "zero_point_terms": "They are harmonic, from the vibrations of 12 atoms at and around the reacting bonds, with all the others held. DFT's are from central differences of 0.03 Å, which soften the turning of an X–H, so that a free H₂'s or HF's reads up to about 200i cm⁻¹. "}, "known_errors": ["Where 17 saddles from the same search were set against experiments, mostly for small molecules on silicon and metals, r²SCAN+rVV10's energy from the gas was off by 0.38 eV on average (70% of their mean size), and too low in 16. Against seven measured activation energies of eliminations from silanes, halodisilanes and germanes in the gas, r²SCAN+rVV10 with zero-point terms was off by 0.18 eV on average (8%), and missed our mark on the changes between like reactions (0.28 eV off, or about 100% of their mean size). On those molecules ωB97M-V (7%) and CCSD(T) (5%) met our marks. The highest step of one atom's removal didn't predict the measured activation energies of eight whole etches of Si and SiO₂, and missed our mark. Three of those, all by halogens or their atoms, had a stage for which no path to a stable product was found, and the other five were off by 0.8 eV on average (about 80%). These checks, and any counts of repeated searches, are from calculations in our DFT code, another code. The quickest 26 of 28 steps that were searched afresh in both codes had the same sort of outcome, though in one a search found only a part of the path. Their r²SCAN+rVV10 barriers and other energies differed by a mean 0.018 eV (under 2%), and by at most 0.05 eV but for two reaction energies (0.13 and 0.28 eV), whose searches probably found different products. The other 2 weren't compared.", "In a random 44 steps with a whole barrier, a harder search from another seed moved that by a mean 0.04 eV (3%), and lowered no highest saddle by over 0.05 eV, but in two it found only a barrier 0.3 or 0.5 eV (5 or 48%) higher. Of eight with a partial or stray path, it lowered one by 1.05 eV (75% of those barriers' mean). Of 11 with no barrier, it gave a saddle in one. ", "Energies are electronic ones, extrapolated to no smearing, with no zero-point, thermal or entropy terms and no spin–orbit coupling. They hold for this slab and coverage, and the slab's size wasn't varied for this case.", "A lower adsorbed form may still lie nearby. "], "doubts": ["This is one patch of 1.2 nm² of one glass, whose sites differ from each other and from other patches'. Its top has tetrahedra that share an edge, which may be unusually reactive.", "Some of these results are doubtful; see the notes after them."], "reacting_bonds": {"mechanism_searched": "The reacting Si atom gains F, and the N atom from which it parts gains H.", "site_and_mechanism": "directly", "bonds_to_form": ["Si62–F106", "N48–H107"], "bonds_to_break": ["F106–H107", "Si62–N48"]}, "outcome": "Two saddles were found on the path.", "values": [{"quantity": "barrier", "definition": "The energy of saddle 2 less that of the adsorbed complex. It's the path's largest rise from a minimum to a later saddle. The path itself starts 0.66 eV above the latter, and no barrier between those two was calculated. Each method takes its own largest such value, among the sound states that it calculated, so in RPBE it's from the adsorbed complex to saddle 1.", "eV": {"r²SCAN+rVV10": 1.26, "HSE06-D3(BJ)": 1.42, "rev-vdW-DF2": 1.35, "RPBE": 1.6}, "agreement": "The slab's 3 methods with dispersion span 0.16 eV, or 13% of r²SCAN+rVV10's value.", "zero_point_term_to_add_eV": {"r²SCAN+rVV10": 0.03}}, {"quantity": "saddle's energy from the gas", "definition": "The energy of saddle 2 less that of the reactants apart. It's negative where the saddle lies below the gas's level. Each method takes its own largest such value, among the sound states that it calculated, so in RPBE it's from the reactants apart to saddle 1.", "eV": {"r²SCAN+rVV10": 0.32, "HSE06-D3(BJ)": 0.53, "rev-vdW-DF2": 0.46, "RPBE": 1.05}, "agreement": "The slab's 3 methods with dispersion agree on the sign, and span 0.21 eV, or 66% of r²SCAN+rVV10's value. RPBE, without dispersion, has the same sign as r²SCAN+rVV10.", "zero_point_term_to_add_eV": {"r²SCAN+rVV10": 0.1}}, {"quantity": "reverse barrier", "definition": "The energy of saddle 2 less that of the path's end. It's the largest such rise on the way back from the path's end. Each method takes its own largest such value, among the sound states that it calculated, so in RPBE it's from the path's end to saddle 1.", "eV": {"r²SCAN+rVV10": 2.6, "HSE06-D3(BJ)": 2.67, "rev-vdW-DF2": 2.38, "RPBE": 2.8}, "agreement": "The slab's 3 methods with dispersion span 0.29 eV, or 11% of r²SCAN+rVV10's value.", "zero_point_term_to_add_eV": {"r²SCAN+rVV10": -0.04}}, {"quantity": "largest rise", "definition": "Each method's own largest rise from one state to a later one, between the reactants and the products, among the states that it calculated. In r²SCAN+rVV10 it's from the adsorbed complex to saddle 2.", "eV": {"r²SCAN+rVV10": 1.26, "HSE06-D3(BJ)": 1.42, "rev-vdW-DF2": 1.35, "RPBE": 1.6}, "agreement": "The slab's 3 methods with dispersion span 0.16 eV, or 13% of r²SCAN+rVV10's value.", "zero_point_term_to_add_eV": {"r²SCAN+rVV10": 0.03}}, {"quantity": "adsorption energy", "definition": "The energy of the adsorbed complex less that of the reactants apart. It's negative where the gas binds, before it reacts. Only places near the reacting sites were searched.", "eV": {"r²SCAN+rVV10": -0.95, "HSE06-D3(BJ)": -0.89, "rev-vdW-DF2": -0.89, "RPBE": -0.55}, "agreement": "The slab's 3 methods with dispersion agree on the sign, and span 0.06 eV, or 6% of r²SCAN+rVV10's value. RPBE, without dispersion, has the same sign as r²SCAN+rVV10.", "zero_point_term_to_add_eV": {"r²SCAN+rVV10": 0.08}}, {"quantity": "reaction energy", "definition": "The energy of the path's end less that of the reactants apart. It's negative where the step releases energy. The product is the minimum in which this path ends, and may not be the lowest.", "eV": {"r²SCAN+rVV10": -2.28, "HSE06-D3(BJ)": -2.14, "rev-vdW-DF2": -1.92, "RPBE": -1.75}, "agreement": "The slab's 3 methods with dispersion agree on the sign, and span 0.36 eV, or 16% of r²SCAN+rVV10's value. RPBE, without dispersion, has the same sign as r²SCAN+rVV10.", "zero_point_term_to_add_eV": {"r²SCAN+rVV10": 0.14}}], "rate_constants": {"about": "log₁₀ of rates in s⁻¹ over one saddle at one site, by harmonic transition-state theory. Each takes its method's energies, and r²SCAN+rVV10's quantum vibrations of the atoms that the zero-point terms cover, with those under 50 cm⁻¹ raised to that. The spread is that of the methods with dispersion. It isn't the whole error, since tunnelling, other paths, anharmonic motion and the other atoms' entropy are left out. None is given where a barrier is too low for the theory, or from a molecule that the method binds by under 3kT. They haven't been checked against measurements, and aren't rates of growth or etching.", "tables": [{"of": "From the gas over saddle 2. It's for a free site and an ideal gas at 1 Torr, and holds while adsorbed molecules mostly desorb again. None is given where they would mostly fill the site. In RPBE another of the path's rises is larger, so there the step can be slower than this.", "rates": [{"celsius": 250, "log10_per_second": {"r²SCAN+rVV10": -1.1, "HSE06-D3(BJ)": -3.1, "rev-vdW-DF2": -2.4, "RPBE": -5.6}, "spread_in_decades": 2.0}, {"celsius": 600, "log10_per_second": {"r²SCAN+rVV10": 0.5, "HSE06-D3(BJ)": -0.7, "rev-vdW-DF2": -0.3, "RPBE": -2.2}, "spread_in_decades": 1.2}]}, {"of": "From the adsorbed complex over saddle 2. The molecule can desorb instead, so this doesn't rank gases by how readily they react. In RPBE another of the path's rises is larger, so there the step can be slower than this.", "rates": [{"celsius": 25, "log10_per_second": {"r²SCAN+rVV10": -9.2, "HSE06-D3(BJ)": -11.8, "rev-vdW-DF2": -10.6, "RPBE": -10.4}, "spread_in_decades": 2.6}, {"celsius": 250, "log10_per_second": {"r²SCAN+rVV10": 0.3, "HSE06-D3(BJ)": -1.1, "rev-vdW-DF2": -0.5, "RPBE": -0.4}, "spread_in_decades": 1.4}, {"celsius": 600, "log10_per_second": {"r²SCAN+rVV10": 5.4, "HSE06-D3(BJ)": 4.5, "rev-vdW-DF2": 4.9, "RPBE": 5.0}, "spread_in_decades": 0.9}]}, {"of": "Backwards from the path's end over saddle 2. In RPBE another of the path's rises is larger, so there the step can be slower than this.", "rates": [{"celsius": 25, "log10_per_second": {"r²SCAN+rVV10": -30.7, "HSE06-D3(BJ)": -31.8, "rev-vdW-DF2": -26.9, "RPBE": -29.6}, "spread_in_decades": 4.9}, {"celsius": 250, "log10_per_second": {"r²SCAN+rVV10": -11.9, "HSE06-D3(BJ)": -12.6, "rev-vdW-DF2": -9.8, "RPBE": -11.4}, "spread_in_decades": 2.8}, {"celsius": 600, "log10_per_second": {"r²SCAN+rVV10": -2.0, "HSE06-D3(BJ)": -2.4, "rev-vdW-DF2": -0.7, "RPBE": -1.7}, "spread_in_decades": 1.7}]}]}, "notes": ["Where two minima follow each other on the path, the saddle between them wasn't located. They can differ in conformation or in bonding.", "A separate search over sites and conformers found no product of this equation alone that lies more than 0.05 eV below this path's."], "states": {"about": "All of these are r²SCAN+rVV10's, unless a key names another method. An atom's number is its place in the cell, and a bonded neighbour is any atom within about 1.3 times the sum of the covalent radii, which at a saddle can be a mere contact. Energies count from the surface before the step, with any arriving gas far away. An imaginary wavenumber is from DFT's curvature along a direction that the optimiser's model gave, so its size is roughly a lower limit. Stiff vibrations are the harmonic ones above 1300 cm⁻¹, of the atoms around the reacting bonds alone. A slab's gap and edges are those of the whole thin slab at its k-points, surface states and underside included, so they aren't the material's own. Where a molecule has no bound empty level, its LUMO is a state of its box. The dipole is the whole cell's, and is positive where its positive end is on top. Bader's charges are from VASP's smooth valence density, in basins that critic2 found, and in tests lay up to 0.23 e from those of our DFT code (about 6% of Si's, and 10% of H's). ", "in_order": [{"state": "the surface before the step", "is": "a minimum", "lengths_Å": {"Si62–N48": 1.85}, "stiff_vibrations_per_cm": [1531, 3521, 3556, 3645], "bonded_neighbours_Å": {"N48": "Si31 1.74, Si62 1.85, Si61 1.86", "Si62": "N68 1.71, N94 1.71, N56 1.81, N48 1.85"}, "bader_charges_e": {"N48": -2.25, "Si62": 3.07}, "gap_eV": {"r²SCAN+rVV10": 3.74, "HSE06-D3(BJ)": 4.34}, "band_edges_from_the_vacuum_eV": {"r²SCAN+rVV10": {"highest_filled": -4.52, "lowest_empty": -0.78}, "HSE06-D3(BJ)": {"highest_filled": -5.17, "lowest_empty": -0.83}}, "dipole_e_Å": 0.48}, {"state": "the arriving gas", "is": "a molecule of HF", "lengths_Å": {"F106–H107": 0.92}, "stiff_vibrations_per_cm": [4055], "bonded_neighbours_Å": {"F106": "H107 0.92", "H107": "F106 0.92"}, "bader_charges_e": {"F106": -0.77, "H107": 0.77}, "homo_lumo_gap_eV": {"r²SCAN+rVV10": 9.72, "HSE06-D3(BJ)": 10.73}}, {"state": "the adsorbed complex", "is": "a minimum off the path, the lowest that was found with the gas whole, which may lie at another site", "energy_eV": -0.95, "lengths_Å": {"F106–H107": 1.0, "H107–N103": 1.56, "F106–H92": 2.0}, "stiff_vibrations_per_cm": [1537, 2503, 3470, 3475, 3607], "bonded_neighbours_Å": {"H92": "N91 1.02", "N103": "H105 1.02, H104 1.02, Si71 1.76", "F106": "H107 1.00", "H107": "F106 1.00"}, "bader_charges_e": {"H92": 0.47, "N103": -1.62, "F106": -0.82, "H107": 0.72, "sum over the atoms from the gas": -0.1}, "gap_eV": {"r²SCAN+rVV10": 3.94, "HSE06-D3(BJ)": 4.65}, "dipole_e_Å": 0.18}, {"state": "the path's start", "is": "a minimum", "energy_eV": -0.29, "lengths_Å": {"Si62–F106": 3.59, "N48–H107": 3.21, "F106–H107": 0.99, "Si62–N48": 1.87}}, {"state": "saddle 1", "is": "a saddle", "energy_eV": 0.27, "lengths_Å": {"Si62–F106": 3.05, "N48–H107": 1.25, "F106–H107": 1.24, "Si62–N48": 1.95}, "angles_deg": {"H107–F106–Si62": 45, "N48–Si62–F106": 54, "F106–H107–N48": 169, "Si62–N48–H107": 92}, "imaginary_wavenumber_per_cm": 627, "stiff_vibrations_per_cm": [1398, 1456, 1577, 3458, 3567, 3598], "bonded_neighbours_Å": {"N48": "H107 1.25, Si31 1.83, Si62 1.95, Si61 1.98", "Si62": "N68 1.69, N94 1.72, N56 1.77, N48 1.95", "F106": "H107 1.24", "H107": "F106 1.24, N48 1.25"}, "bader_charges_e": {"N48": -2.12, "Si62": 3.06, "F106": -0.79, "H107": 0.59, "sum over the atoms from the gas": -0.2}, "gap_eV": {"r²SCAN+rVV10": 3.69, "HSE06-D3(BJ)": 4.47}, "dipole_e_Å": 0.3}, {"state": "intermediate 1", "is": "a minimum", "energy_eV": 0.04, "lengths_Å": {"Si62–F106": 3.26, "N48–H107": 1.05, "F106–H107": 1.89, "Si62–N48": 1.97}}, {"state": "intermediate 2", "is": "a minimum", "energy_eV": 0.17, "lengths_Å": {"Si62–F106": 3.13, "N48–H107": 1.07, "F106–H107": 1.67, "Si62–N48": 2.09}}, {"state": "saddle 2", "is": "a saddle", "energy_eV": 0.32, "lengths_Å": {"Si62–F106": 3.0, "N48–H107": 1.04, "F106–H107": 1.81, "Si62–N48": 3.1}, "angles_deg": {"H107–F106–Si62": 61, "N48–Si62–F106": 55, "F106–H107–N48": 165, "Si62–N48–H107": 55}, "stiff_vibrations_per_cm": [1341, 1566, 3097, 3452, 3491, 3583], "bonded_neighbours_Å": {"N48": "H107 1.04, Si31 1.73, Si61 1.76", "Si62": "N68 1.65, N56 1.65, N94 1.67", "F106": "none", "H107": "N48 1.04"}, "bader_charges_e": {"N48": -2.03, "Si62": 3.0, "F106": -0.83, "H107": 0.49, "sum over the atoms from the gas": -0.34}, "gap_eV": {"r²SCAN+rVV10": 3.43, "HSE06-D3(BJ)": 4.33}, "dipole_e_Å": 0.34}, {"state": "the path's end", "is": "a minimum", "energy_eV": -2.28, "lengths_Å": {"Si62–F106": 1.62, "N48–H107": 1.01, "F106–H107": 2.24, "Si62–N48": 3.45}, "stiff_vibrations_per_cm": [1577, 3489, 3528, 3539, 3627], "bonded_neighbours_Å": {"N48": "H107 1.01, Si31 1.72, Si61 1.76", "Si62": "F106 1.62, N56 1.70, N94 1.70, N68 1.70", "F106": "Si62 1.62", "H107": "N48 1.01"}, "bader_charges_e": {"N48": -1.97, "Si62": 3.16, "F106": -0.87, "H107": 0.44, "sum over the atoms from the gas": -0.43}, "gap_eV": {"r²SCAN+rVV10": 3.86, "HSE06-D3(BJ)": 4.44}, "dipole_e_Å": 0.41}]}, "structures": {"about": "Positions in Å of the reacting groups and the atoms that hold them, with the vacuum along +z. The minima and saddles are r²SCAN+rVV10's. The slab is periodic in its plane, so two bonded atoms may be printed a cell apart.", "the path's start": "Si31 7.49 3.03 9.85; N48 7.76 2.48 11.49; N56 4.74 1.26 12.22; Si61 9.42 2.78 12.31; Si62 6.44 1.75 12.58; N68 7.39 0.37 12.88; N94 6.18 2.59 14.05; F106 6.48 5.22 13.46; H107 7.33 5.29 12.97", "saddle 1": "Si31 7.47 3.05 9.82; N48 7.66 2.71 11.61; N56 4.71 1.24 12.23; Si61 9.49 2.84 12.37; Si62 6.37 1.70 12.65; N68 7.33 0.33 12.84; N94 6.23 2.52 14.14; F106 6.76 4.72 12.74; H107 7.26 3.79 12.09", "saddle 2": "Si31 7.53 3.04 9.80; N48 8.03 2.65 11.41; N56 4.54 1.17 12.36; Si61 9.53 2.80 12.32; Si62 5.94 1.27 13.23; N68 7.30 0.39 12.90; N94 5.85 1.86 14.79; F106 6.60 4.20 13.29; H107 7.37 3.15 12.03", "the path's end": "Si31 7.53 3.03 9.79; N48 8.08 2.54 11.34; N56 4.53 1.14 12.39; Si61 9.54 2.83 12.28; Si62 5.82 1.09 13.50; N68 7.26 0.39 12.94; N94 5.48 0.35 14.99; F106 6.07 2.65 13.87; H107 7.32 2.54 12.01"}, "notes_on_the_results": {"doubts": ["The path's start lies 0.66 eV above the adsorbed complex. No path up to it was converged, so a higher saddle may lie there."]}, "run_times": ["search for the lowest product with the learned potential PET-MAD and D3(BJ) (107 atoms): 763 s on 16 vCPUs (AMD EPYC).", "search for the step's paths with the learned potential PET-MAD and D3(BJ) (107 atoms): 5,216 s on 16 vCPUs (AMD EPYC).", "starts for a second search with the learned potential PET-MAD and D3(BJ) (107 atoms): 385 s on 8 vCPUs (AMD EPYC).", "searches for saddles and their ends with a learned potential, and not DFT (107 atoms): 90 s on one shared H100.", "single points on a second search's paths with the learned potential PET-MAD and D3(BJ) (107 atoms): 174 s on 4 vCPUs (AMD EPYC).", "r²SCAN+rVV10 relaxation in VASP, with the learned potential PET-MAD choosing the steps, 10 runs (105 to 107 atoms): 164 to 515 s each on 32 vCPUs (AMD EPYC, Intel Xeon).", "r²SCAN+rVV10 single point in VASP, after a rough start in RPBE, 16 runs (105 to 107 atoms): 147 to 248 s each on 32 vCPUs (AMD EPYC, Intel Xeon).", "r²SCAN+rVV10 relaxation of a molecule in VASP, with the learned potential PET-MAD choosing the steps (2 atoms): 112 s on 8 vCPUs (AMD EPYC).", "r²SCAN+rVV10 single point of a molecule in VASP, after a rough start in RPBE (2 atoms): 94 s on 8 vCPUs (AMD EPYC).", "r²SCAN+rVV10 search for saddles and their ends in VASP, with the learned potential PET-MAD choosing the steps (107 atoms): 3,996 s on 32 vCPUs (Intel Xeon).", "first guesses at the step's saddles with the learned potential PET-MAD and D3(BJ) (107 atoms): 258 s on 16 vCPUs (AMD EPYC).", "relaxations with a learned potential, and not DFT (107 atoms): 43 s on one shared H100.", "checks of the proposed structures with the learned potential PET-MAD and D3(BJ) (107 atoms): 34 s on 8 vCPUs (AMD EPYC).", "rev-vdW-DF2 single point of a molecule in VASP, after a rough start in RPBE (2 atoms): 34 s on 8 vCPUs (AMD EPYC).", "RPBE single point of a molecule in VASP, after a rough start in RPBE (2 atoms): 20 s on 8 vCPUs (AMD EPYC).", "HSE06-D3(BJ) single point of a molecule in VASP, after a rough start in RPBE (2 atoms): 30 s on 8 vCPUs (AMD EPYC).", "rev-vdW-DF2 single point in VASP, after a rough start in RPBE, 5 runs (105 to 107 atoms): 119 to 176 s each on 16 vCPUs (AMD EPYC, Intel Xeon).", "RPBE single point in VASP, after a rough start in RPBE, 5 runs (105 to 107 atoms): 96 to 150 s each on 16 vCPUs (AMD EPYC).", "HSE06-D3(BJ) single point in VASP, after a rough start in RPBE, 5 runs (105 to 107 atoms): 139 to 186 s each on 32 vCPUs (AMD EPYC, Intel Xeon).", "r²SCAN+rVV10 force constants by finite differences in VASP, 5 runs (105 to 107 atoms): 2,285 to 4,311 s each on 32 vCPUs (AMD EPYC).", "r²SCAN+rVV10 force constants by finite differences in VASP (2 atoms): 263 s on 8 vCPUs (AMD EPYC).", "search for adsorbed complexes with the learned potential PET-MAD and D3(BJ), 2 runs (107 atoms): 707 to 849 s each on 16 vCPUs (AMD EPYC, Intel Xeon)."]}